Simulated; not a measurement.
{"formula": "BaPd6In6", "space_group": "Immm", "property": "orbital make-up of the electronic states", "method": {"name": "r²SCAN, with Löwdin's projections of the states", "program": "our DFT code", "known_error": "In our tests on 61 crystals, our DFT code and VASP agreed within 0.05 eV on a centre and 1 point on a share nine times in ten, but another choice of orbitals often changes a share by 10 to 60% of itself, and typically moves a centre by 0.1 eV, or by 0.3 for an early metal's d and 0.7 for a metal's p."}, "notes": ["Our DFT code projects the states on free atoms' orbitals, made orthogonal by Löwdin's method, and our own script averages over energy, so counts and shares are approximate.", "A shell's centre is the mean energy of the middle 80% of its filled states, over all its element's atoms, and its marks are the means around their 10% and 90% points. Its count includes its share of the bonds, so a formally empty shell has one too.", "Energies are from the Fermi level, and states are counted down to −12 eV, or −17 for Ba 5p, In 5s and In 5p. A shell may have gaps between its marks, so its centre is a mean and needn't be a level. Weight in a distant band can pull a mark far out, and the centre too.", "Densities of states are of both spins, and are converged to about 5%, except beside narrow peaks and in dips. Those at the Fermi level are averaged over about 0.1 eV, so beside a steep edge they take in its tail.", "The rest of the states lies in shells that aren't named, such as most elements' outer s, or in no orbital, as between the atoms. Most metals' empty p shells aren't projected on, so their neighbours' counts and shares take in part of that weight.", "The empty d shell of Ba is projected on for the shares, and not for the counts.", "The d shell of Ba is wide enough to take in part of the neighbours' states, so its weight at the Fermi level can be too high.", "These states are calculated without spin–orbit coupling, which would split Ba 5p and In 5p."], "structure": {"cell": {"a": 5.656, "b": 9.27, "c": 9.842}, "sites": [["Ba", "2a", 0, 0, 0], ["Pd", "4h", 0, 0.2592, 0.5], ["Pd", "8k", 0.25, 0.25, 0.25], ["In", "4g", 0, 0.3438, 0], ["In", "4i", 0, 0, 0.3463], ["In", "4j", 0.5, 0, 0.1869]], "relaxed_in": "r²SCAN", "starting_structure": "a calculated one from the Alexandria database"}, "values": {"filled_shells": {"Ba 5p": {"electrons_per_atom": 5.9, "centre_eV": -13.54, "lower_mark_eV": -13.9, "upper_mark_eV": -11.8}, "Pd 4d": {"electrons_per_atom": 9.3, "centre_eV": -3.02, "lower_mark_eV": -4.6, "upper_mark_eV": -1.7}, "In 5s": {"electrons_per_atom": 1.2, "centre_eV": -5.49, "lower_mark_eV": -8.4, "upper_mark_eV": -1.4}, "In 5p": {"electrons_per_atom": 2.0, "centre_eV": -3.25, "lower_mark_eV": -7.5, "upper_mark_eV": -0.4}}, "states_at_the_fermi_level_per_eV_per_atom": 0.47, "mean_states_per_eV_per_atom_in_ranges_from_the_fermi_level": {"−1.5 to 0 eV": 0.43, "−0.3 to 0 eV": 0.46, "0 to 0.3 eV": 0.56, "0 to 1.5 eV": 0.4}, "shares_at_the_fermi_level_percent": {"In 5p": 48, "Pd 4d": 29, "Ba 5d": 10, "In 5s": 6, "the rest": 7}, "states_at_the_fermi_level_per_eV_per_atom_of_its_element": {"Ba 5d": 0.62, "Pd 4d": 0.3, "In 5s": 0.064, "In 5p": 0.49}}, "ground_state": {"method": "r²SCAN", "program": "our DFT code", "energy_above_hull_meV_per_atom": 74, "magnetic_order": "none"}, "notes_on_the_results": {"notes": ["Within 1.5 eV of the Fermi level the density of states, per eV and atom and averaged over about 0.1 eV, is highest (0.62) at +0.20 eV. Within 1.5 eV of the Fermi level it is lowest (0.30) at the upper end of that range."]}, "run_times": {"this_property": ["Our DFT code, r²SCAN single point with density of states, 2 runs (13 atoms, 7×7×7 k-mesh, 14×14×14 k-mesh for the density of states): 52 to 63 s each on 16 vCPUs (AMD EPYC).", "Of these, the runs added for the analysis of the shells (methods run: r²SCAN) used 17 vCPU-minutes.", "Of these, the runs added for the analysis of the Fermi level (methods run: r²SCAN) used 14 vCPU-minutes.", "A calculation may also rest on runs that weren't added for it."]}}